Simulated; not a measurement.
{"formula": "VIrGe", "space_group": "F-43m", "property": "Pockels effect", "method": {"name": "r²SCAN perturbation theory for χ⁽²⁾, the Raman tensors, the Born charges and the vibrations at Γ, in a clamped cell at 0 K and at low optical frequency", "program": "The DFT code, with our own scripts for combining those by Veithen, Gonze and Ghosez's formula", "known_error": "In our tests on three crystals whose gaps in r²SCAN are under 1.5 eV, CdSe's r was 0.9 times the measured one, GaAs's 1.4 times, and CuCl's had the wrong sign."}, "notes": ["r is in Voigt's notation, with x, y and z along a, b and c. Symmetry gives the entries that aren't listed, and all change sign in the inverted crystal.", "Each largest value is over all polarisations of the light and directions of the field. The field's sense, which isn't given, is the one that makes r positive, and its parts' signs follow that.", "A field E changes the refractive index n by −n³rE/2.", "A direction in square brackets is a lattice vector's.", "The values leave out spin–orbit coupling.", "The remaining notes are on the crystal's structure and ground state.", "In an intermetallic compound, boride, carbide or silicide of a transition metal, the gap in r²SCAN can be too wide as well as too narrow."], "structure": {"cell": {"a": 5.797}, "sites": [["V", "4a", 0, 0, 0], ["Ir", "4c", 0.25, 0.25, 0.25], ["Ge", "4b", 0.5, 0.5, 0.5]], "relaxed_in": "r²SCAN", "starting_structure": "a calculated one from the Alexandria database"}, "values": {"largest_r_pm_per_V": 1.55, "largest_n3r_pm_per_V": 198, "largest_n3r_over_the_permittivity_along_the_field_pm_per_V": 5.1, "of_the_largest_r": {"light_polarised": "along [111]", "field": "along [111]", "electrons_part_pm_per_V": 0.82, "ions_part_pm_per_V": 0.73, "clamped_permittivity_along_the_field": 38.9, "vibrations_that_give_most": [{"frequency_cm-1": 235, "part_pm_per_V": 0.81, "kinetic_energy": "71% on V and 27% on Ir"}]}, "r_pm_per_V": {"r41": -1.34}, "electrons_parts_pm_per_V": {"r41": -0.71}, "ions_parts_pm_per_V": {"r41": -0.63}, "refractive_index": 5.038}, "ground_state": {"method": "r²SCAN", "program": "dft", "energy_above_hull_meV_per_atom": 0, "magnetic_order": "none"}, "notes_on_the_results": {"notes": ["The electrons' response keeps r²SCAN's own gap, which is about 0.5 eV on its k-mesh, though a mesh can miss the band edges. The cell is clamped, as above its acoustic resonances, so the part that a piezoelectric strain adds is left out.", "The product n³r is largest for about the same light and field as r.", "The ratio of n³r to the clamped permittivity along the field is largest for about the same light and field as r."]}, "run_times": {"this_property": ["r²SCAN DFPT Raman tensors and χ⁽²⁾ with their ground state (3 atoms, 6×6×6 k-mesh, 10×10×10 k-mesh for the density and further k-points of its own for the field's response): 25 s on 16 vCPUs (AMD EPYC).", "r²SCAN DFPT Γ-point phonons, permittivity and Born charges with their ground state (3 atoms, 432 k-points, further k-points of its own for the field's response): 16 s on 4 vCPUs (AMD EPYC).", "Together these used 7.7 vCPU-minutes."]}}